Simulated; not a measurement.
{"formula": "Rh2(SO4)3", "space_group": "R-3", "property": "spin–orbit splittings at the band edges", "method": {"name": "r²SCAN with spin–orbit coupling", "program": "dft", "known_error": "In our tests on 11 semiconductors with no atom heavier than tellurium, r²SCAN's split-off energies were typically 5% under the measured ones (in Carrier and Wei, arXiv:cond-mat/0403409), while its gaps are usually too narrow, and its spin splittings have had only one test against measurement (Sakano et al., arXiv:1205.3005)."}, "notes": ["The bands, and so the gap, were made self-consistent with spin–orbit coupling, with no atom moved.", "The crystal has an inversion, which with time reversal keeps every level twofold, so no band's spins are split.", "Coordinates of k are in the reciprocal axes of the conventional cell.", "The remaining notes are on the crystal's structure and ground state.", "In our tests on compounds of Rh, Ir, Pd, Pt or Au with oxygen or a halogen, the gap in r²SCAN was typically 30 to 50% narrower than HSE06's, which may itself be too wide."], "values": {"r²SCAN_gap_without_the_coupling_eV": 1.98, "r²SCAN_gap_with_the_coupling_eV": 1.98, "valence_top_at": "near k = (0.5, −0.04, 0.04)", "conduction_bottom_at": "Γ", "valence_spin_splitting_meV": 0, "valence_spin_splitting_coefficient_α_eV_Å": 0, "conduction_spin_splitting_meV": 0, "conduction_spin_splitting_coefficient_α_eV_Å": 0}, "structure": {"cell": {"a": 8.128, "c": 22.187}, "sites": [["Rh", "6c", 0, 0, 0.1432], ["Rh", "6c", 0, 0, 0.346], ["S", "18f", 0.0021, 0.2933, 0.7495], ["O", "18f", 0.0021, 0.7873, 0.1909], ["O", "18f", 0.0529, 0.2163, 0.0869], ["O", "18f", 0.0976, 0.2357, 0.3999], ["O", "18f", 0.0963, 0.5279, 0.3701]], "relaxed_in": "r²SCAN", "starting_structure": "a calculated one from the Materials Cloud three-dimensional crystals database, as copied in the data set Massive Atomic Diversity"}, "ground_state": {"method": "r²SCAN", "program": "dft", "energy_above_hull_meV_per_atom": 0, "magnetic_order": "none"}, "notes_on_the_results": {"notes": ["Without the coupling, neither edge is a threefold level that lies clear of the other bands, so no split-off energy is given."]}, "run_times": {"this_property": ["r²SCAN+SOC single point with band energies (34 atoms, 25 k-points, with a search for the band edges over many further k-points): 25 s on 16 vCPUs (AMD EPYC)."]}}